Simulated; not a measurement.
{"formula": "Fe14CoGe", "space_group": "Cmmm", "property": "orbital make-up of the electronic states", "method": {"name": "r²SCAN, with Löwdin's projections of the states", "program": "our DFT code", "known_error": "In our tests on 61 crystals, our DFT code and VASP agreed within 0.05 eV on a centre and 1 point on a share nine times in ten, but another choice of orbitals often changes a share by 10 to 60% of itself, and typically moves a centre by 0.1 eV, or by 0.3 for an early metal's d and 0.7 for a metal's p."}, "notes": ["Our DFT code projects the states on free atoms' orbitals, made orthogonal by Löwdin's method, and our own script averages over energy, so counts and shares are approximate.", "A shell's centre is the mean energy of the middle 80% of its filled states, over all its element's atoms, and its marks are the means around their 10% and 90% points. Its count includes its share of the bonds, so a formally empty shell has one too.", "Energies are from the Fermi level, and states are counted down to −12 eV, or −17 for Ge 4s and Ge 4p. A shell may have gaps between its marks, so its centre is a mean and needn't be a level. Weight in a distant band can pull a mark far out, and the centre too.", "Densities of states are of both spins, and are converged to about 5%, except beside narrow peaks and in dips. Those at the Fermi level are averaged over about 0.1 eV, so beside a steep edge they take in its tail.", "The rest of the states lies in shells that aren't named, such as most elements' outer s, or in no orbital, as between the atoms. Most metals' empty p shells aren't projected on, so their neighbours' counts and shares take in part of that weight.", "The remaining notes are on the crystal's structure and ground state.", "r²SCAN puts the magnetic metals Cr, Fe and Co too low in energy beside many of their compounds, so one that has been made can seem unstable, most of all where that element is among its competing phases.", "r²SCAN can give a metal moments that are too large, or that the real one lacks, and can choose the wrong order."], "structure": {"cell": {"a": 5.793, "b": 8.069, "c": 8.069}, "sites": [["Fe", "2a", 0, 0, 0], ["Fe", "2b", 0.5, 0, 0], ["Fe", "4e", 0.25, 0.25, 0], ["Fe", "4f", 0.25, 0.25, 0.5], ["Fe", "8n", 0, 0.247, 0.2508], ["Fe", "8o", 0.2568, 0, 0.2483], ["Co", "2c", 0.5, 0, 0.5], ["Ge", "2d", 0, 0, 0.5]], "relaxed_in": "r²SCAN", "starting_structure": "a calculated one from the Alexandria database"}, "values": {"filled_shells": {"Fe 3d": {"electrons_per_atom": 6.8, "centre_eV": -2.47, "lower_mark_eV": -4.6, "upper_mark_eV": -0.8}, "Co 3d": {"electrons_per_atom": 7.7, "centre_eV": -2.86, "lower_mark_eV": -4.8, "upper_mark_eV": -1.4}, "Ge 4s": {"electrons_per_atom": 1.5, "centre_eV": -10.05, "lower_mark_eV": -11.3, "upper_mark_eV": -3.9}, "Ge 4p": {"electrons_per_atom": 3.4, "centre_eV": -4.68, "lower_mark_eV": -7.0, "upper_mark_eV": -1.4}}, "states_at_the_fermi_level_per_eV_per_atom": 0.49, "mean_states_per_eV_per_atom_in_ranges_from_the_fermi_level": {"−1.5 to 0 eV": 1.2, "−0.3 to 0 eV": 0.53, "0 to 0.3 eV": 0.48, "0 to 1.5 eV": 0.57}, "shares_at_the_fermi_level_percent": {"Fe 3d": 80, "Ge 4p": 3, "Co 3d": 3, "Ge 4s": 1, "the rest": 14}, "states_at_the_fermi_level_per_eV_per_atom_of_its_element": {"Fe 3d": 0.44, "Co 3d": 0.24, "Ge 4s": 0.041, "Ge 4p": 0.26}}, "ground_state": {"method": "r²SCAN", "program": "our DFT code", "energy_above_hull_meV_per_atom": 14, "magnetic_order": "ferromagnetic"}, "notes_on_the_results": {"notes": ["Within 1.5 eV of the Fermi level the density of states, per eV and atom and averaged over about 0.1 eV, is highest (1.71) at −1.45 eV. Within 1.5 eV of the Fermi level it is lowest (0.38) at +0.30 eV."]}, "run_times": {"this_property": ["Our DFT code, r²SCAN single point with density of states (16 atoms, 320 k-points, 1,568-point k-mesh for the density of states, spin-polarised): 97 s on 16 vCPUs (AMD EPYC)."]}}